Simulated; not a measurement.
{"formula": "InSe", "space_group": "C2/m", "property": "refractive index and optical absorption", "method": {"name": "r²SCAN+rVV10 by independent particles, moved to HSE06's gap, without excitons, local fields, phonons or spin–orbit coupling", "program": "dft", "known_error": "In our tests on 54 crystals with direct gaps over 1.2 eV, it missed the refractive index measured below the gap by 3% on average, while Abbe numbers were about a quarter too high, and absorption near the edge was often only half the measured."}, "notes": ["Local fields would lower the index and the absorption most for light polarised perpendicular to its layers. In our tests on four layered semiconductors, that index less the one within the layers was 0.2 to 0.6 too high, so a large birefringence may be half the real one, and a small one many times too small or of the wrong sign.", "The onsets share the error of HSE06's gap. In our tests on 150 semiconductors to which it gave 1 to 4 eV, HSE06 missed the measured gap by 0.3 eV on average, and was up to about 1 eV too narrow in ionic ones.", "Coordinates of k are in the reciprocal axes of the conventional cell.", "The remaining notes are on the crystal's structure and ground state.", "The gap in r²SCAN+rVV10 is typically 20 to 30% too narrow, by our tests."], "caution": "The crystal's structure or ground state is in some doubt; see the notes after the results.", "values": {"refractive_index_at_long_wavelengths": 3.1, "electronic_permittivity": 9.61, "refractive_index_at_589_nm": 3.7, "refractive_index_at_589_nm_by_polarisation": {"perpendicular to the ab plane": 3.32, "along b": 3.43, "along a": 4.32}, "birefringence_at_long_wavelengths": 0.474, "birefringence_at_589_nm": 1.0, "abbe_number": null, "onset_of_direct_absorption_at_1_per_μm_eV": 1.89, "onset_above_band_gap_eV": 0.31, "onset_of_direct_absorption_at_10_per_μm_eV": 2.05, "direct_absorption_at_589_nm_per_μm": 11, "efficiency_of_an_ideal_solar_cell_0.5_μm_thick_by_direct_absorption_percent": 20.3}, "measured": ["Measured on InSe (phase not stated): electronic permittivity 4.9 (along c).", "Measured on InSe (layered, R3m): electronic permittivity 7 (along c, reflectivity).", "Measured on InSe (phase not stated): electronic permittivity 6.2 (in the basal plane)."], "structure": {"cell": {"a": 11.752, "b": 4.106, "c": 4.711, "beta": 110.35}, "sites": [["In", "4i", 0.1131, 0, 0.4644], ["Se", "4i", 0.3424, 0, 0.8506]], "relaxed_in": "r²SCAN+rVV10", "starting_structure": "a calculated one from the Materials Project"}, "ground_state": {"method": "r²SCAN+rVV10", "program": "dft", "energy_above_hull_meV_per_atom": 14, "magnetic_order": "none"}, "notes_on_the_results": {"notes": ["Every transition is moved up by 0.31 eV, which makes the least direct gap 1.86 eV, as in HSE06. The band gap in HSE06 is 1.58 eV, and without phonons nothing is absorbed between the two.", "The transition across r²SCAN+rVV10's least direct gap, at a point near k = (0.43, 0, −0.36), is allowed: its Kane energy 2|p|²/m is 3.0 eV, as a mean over polarisations.", "Some polarisation reaches 1 per μm at 1.86 eV, and at 2.15 eV all of them do, a spread of 0.29 eV.", "Up to 9 eV, the mean ε₂, smoothed, has a peak of 16 at 3.6 eV.", "Light of 589 nm lies above the direct gap, so the index there is the real part of a complex one, which we haven't tested and which can change fast with the wavelength. The mean index doesn't rise from 656 nm to 486, where it is 3.80 and 3.79, so it has no Abbe number.", "Sunlight (AM1.5G) offers 26.3 mA/cm² above the band gap of 1.58 eV, of which a film 500 nm thick on a mirror, with no reflection at its front, absorbs 17.4. With only the radiative loss of a perfect absorber with that gap, a film's efficiency would be 20.3%.", "The remaining notes are on the crystal's structure and ground state.", "The crystal lies 14 meV per atom above another structure of this formula, one from the Materials Project in space group R3m."]}, "run_times": {"this_property": ["HSE06 single point with band energies (4 atoms, 147 k-points, bands at 8 k-points): 45 s on 16 vCPUs (AMD EPYC).", "r²SCAN+rVV10 single point with independent-particle optics, 2 runs (4 atoms, 160 k-points): 8 s (1 k-point for the optics, 8 empty bands) and 1.7 min (20 empty bands) on 4 vCPUs (AMD EPYC).", "Together these used 19 vCPU-minutes."]}}